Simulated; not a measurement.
{"formula": "CeSnAsN", "space_group": "R-3m", "property": "spin–orbit splittings at the band edges", "method": {"name": "r²SCAN with spin–orbit coupling", "program": "dft", "known_error": "In our tests on 11 semiconductors with no atom heavier than tellurium, r²SCAN's split-off energies were typically 5% under the measured ones (in Carrier and Wei, arXiv:cond-mat/0403409), while its gaps are usually too narrow, and its spin splittings have had only one test against measurement (Sakano et al., arXiv:1205.3005)."}, "notes": ["The bands, and so the gap, were made self-consistent with spin–orbit coupling, with no atom moved.", "The crystal has an inversion, which with time reversal keeps every level twofold, so no band's spins are split.", "Coordinates of k are in the reciprocal axes of the conventional cell."], "caution": "The crystal's structure or ground state is in some doubt; see the notes after the results.", "values": {"r²SCAN_gap_without_the_coupling_eV": 0.29, "r²SCAN_gap_with_the_coupling_eV": 0.27, "valence_top_at": "Γ", "conduction_bottom_at": "near k = (0.19, 0, 1.36)", "valence_spin_splitting_meV": 0, "valence_spin_splitting_coefficient_α_eV_Å": 0, "conduction_spin_splitting_meV": 0, "conduction_spin_splitting_coefficient_α_eV_Å": 0}, "structure": {"cell": {"a": 3.945, "c": 39.044}, "sites": [["Ce", "6c", 0, 0, 0.131], ["Sn", "6c", 0, 0, 0.2959], ["As", "6c", 0, 0, 0.4085], ["N", "6c", 0, 0, 0.189]], "relaxed_in": "r²SCAN+rVV10", "starting_structure": "a calculated one from the Alexandria database"}, "ground_state": {"method": "r²SCAN+rVV10", "program": "dft", "energy_above_hull_meV_per_atom": 0, "magnetic_order": "none"}, "notes_on_the_results": {"notes": ["Without the coupling, neither edge is a threefold level that lies clear of the other bands, so no split-off energy is given.", "The remaining notes are on the crystal's structure and ground state.", "In r²SCAN+rVV10, a gap as narrow as this crystal's is often half the real one, or less."]}, "run_times": {"this_property": ["r²SCAN single point, 2 runs (8 atoms): 6 s (64 k-points) and 11 s (256 k-points) on 4 vCPUs (Intel Xeon).", "r²SCAN single point with band energies, 2 runs (8 atoms, 128 k-points): 12 s (bands at 14 k-points) and 24 s (bands at 89 k-points) on 4 vCPUs (Intel Xeon).", "r²SCAN+SOC single point with band energies (8 atoms, 100 k-points, with a search for the band edges over many further k-points): 13 s on 16 vCPUs (AMD EPYC).", "Together these used 7.0 vCPU-minutes."]}}